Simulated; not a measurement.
{"title": "A matched pair for the selective deposition of Ru: RuO₄, with SiMe₂(NMe₂)₂ as the inhibitor, on Cu(111) and on SiOCH", "precursor": "RuO₄ [ruthenium tetroxide]", "inhibitor": "SiMe₂(NMe₂)₂ [bis(dimethylamino)dimethylsilane]", "co-reactant": "H₂ [hydrogen]", "series": ["Selective deposition: each precursor, after SiMe₂(NMe₂)₂ [bis(dimethylamino)dimethylsilane], on two surfaces. The first is bare Cu(111), and the second is methylated amorphous SiO₂ (a model of SiOCH), with 2.8 Si–CH₃ and 1.4 OH per nm²", "Selective deposition: RuO₄ [ruthenium tetroxide], after each inhibitor, on two surfaces. The first is bare Cu(111), and the second is methylated amorphous SiO₂ (a model of SiOCH), with 2.8 Si–CH₃ and 1.4 OH per nm²"], "method": "Plane-wave PAW DFT, on periodic slabs. Learned potentials quenched any glass and proposed the poses and paths, and r²SCAN+rVV10 refined the lowest, so it gives the structures, bond lengths and charges. The other functionals' energies are single points on those structures, with hybrids only where the slab has a gap. A lower pose or path may exist, and only a few sorts of first reaction were searched. On a layer those were up to three sorts at what is left of the surface, and one attack on the inhibitor.", "known_errors": "Such calculations failed our test of whether they predict a measured selectivity. A kinetic rule, which we fixed beforehand, turned their energies into a call of growth on one surface, on the other, or with no selectivity. It was right for 22 of 50 published cases (44%), where always saying “no selectivity” is right for 25. Of the 25 selective cases it got 6 and had 3 backwards, and it called 9 of the other 25 selective. Where all the functionals agreed it was right for 19 of 38. On 24 further cases it got 11, as does that same guess. This tests the slabs, the energies and that rule together, and says nothing of any one energy's accuracy. The simpler comparisons of rates that are given here weren't tested themselves, and neither they nor the methods' agreement should be read as a forecast of whether or where a film grows. Each surface is one small, ideal patch, which is taken to stay as it is. A rate is that of the most reactive site that was found, however scarce, so a face with few such sites can seem as reactive as one with many. Steps, grain boundaries, dirt, later reactions, the precursor's decomposition in the gas and the growth of nuclei are left out, so a ratio of first steps' rates isn't a film's selectivity. This method's transition states missed our check against measurements: r²SCAN+rVV10 put 18 of 19, mostly of small molecules on silicon and metals, lower against the gas than experiments do, and was off by 0.38 eV on average (76% of their mean size, or 3.7 decades in a rate at 250 °C), and rev-vdW-DF2 by 0.30 eV (59%). A second check judged r²SCAN+rVV10's mean errors by pass marks that we fixed beforehand. Its measurements are mostly of small molecules, and its desorptions mostly of weakly bound ones, near 200 K. The 55 free-energy barriers to desorption from metals were 22% off, mostly too high, which passes, but is no better than guessing one value for all (rev-vdW-DF2 was 30% off, mostly too low, and misses). Without Au and Ag r²SCAN+rVV10's error is 32%, which would miss. The 31 on bare oxides and graphite were 18% off, which passes (rev-vdW-DF2 was 29% off, and misses). The 20 prefactors of desorption were 1.5 decades off, mostly too high, which only just passes, but is no better than guessing one value for all. The 16 free-energy barriers to a first reaction on metals were 26% off, mostly too low, which misses (rev-vdW-DF2 was 26% off, mostly too low, and misses). The 14 free-energy barriers to a layer's decomposition on metals were 51% off, mostly too high, which misses, and is no better than guessing one value for all (rev-vdW-DF2 was 50% off, and misses). The worst was four times too high, in a perfect layer that left its fragments no free site, and 3 more layers gave no value. The 10 chances that a precursor reacts at a collision were 4.2 decades off, too high in 8, which misses, and is no better than guessing one value for all (rev-vdW-DF2 was 4.0 decades off, too high in 8, and misses). About half of those references are our estimates from the dose that saturates a face, whereas the calculation is for its best site. The 12 chances that H₂ or CH₄ reacts at a collision with a metal were 1.6 decades off, too high in 12, which passes (rev-vdW-DF2 was 1.0 decades off, too high in 10, and passes). The 43 full layers' densities were 27% off, which misses. On metals the outcome was right for 42 of 43 molecules that react on heating, and 18 of 27 that leave whole, which misses. Another 5 of its slowest cases hadn't ended. No rate was checked for a precursor of Mo, Ru or Hf, on a native oxide, or for any precursor on a layer. The SiOCH slab may not be in its lowest form. ", "definitions": "Energies are electronic ones, in eV, with no zero-point term. A binding energy, a top and a reaction energy count from the surface and the molecule apart, and are negative where they lie lower. A reaction's top is its highest saddle, or what stands in for one, and its products may lie higher still. Its barrier is that top above the whole molecule's bound state, as it's given. No barrier was searched between that state and the gas or a path's start, so the desorption barrier is taken as the binding's size. A reaction's values are those of the site where its path was followed, and its product may lie lower at another. A table of the fastest reaction's rates takes each method's own fastest at each temperature. But on a layer each reaction's way in from the gas was followed too, and gives the top where it's the harder step. A layer's loss counts from the intact layer, with any co-reactant apart. It's that of one of the better-held molecules, so a weaker one may go sooner, and the last ones later. A method that has no value for it is given r²SCAN+rVV10's in the fates. Those and the uptakes are a freshly dosed layer's, before any co-reactant. A star marks what is bound to the surface, and ·H a molecule or ligand that has taken up a hydrogen.", "rates": {"about": "Rates are by transition-state theory, from each named method's energies on r²SCAN+rVV10's structures, with a value for each temperature. The spread is the range of the methods' logarithms. rev-vdW-DF2 and optB88-vdW are close kin, so their agreement shows little. Gases are ideal, with their translation, rigid rotation, symmetry number and spin. Calculated vibrations are r²SCAN+rVV10's harmonic ones, of the whole molecule and of the surface's light atoms that it engages. A small imaginary one counts as real, and any under 50 cm⁻¹ is raised to that. Vibrations from the clean face are r²SCAN+rVV10's harmonic ones for the same sort of state without the inhibitor, so they leave out any entropy that crowding takes. Estimated vibrations come from a rule of ours, which turns a gas's rigid motions into soft vibrations and is fitted to calculated ones, so their prefactors are only typical ones. On 919 calculated states, most of them outside that fit, it misses the free energy's thermal part by 12% on average (about 13-fold in a rate at 280 °C), and by far more with bulky ligands, so it's shifted to match a like calculated state where there is one. Every site is taken to cover 0.2 nm², to match the calculated one, to ignore its neighbours and to trap each molecule that strikes it while it's empty. Desorption follows from that by detailed balance. “At once” marks a constant over kT/h, about 10¹³ s⁻¹, where this theory fails and no spread is given. A reaction's rate is how fast an unreacted site is converted for good, if that were its only reaction. A product can fall back until its by-product leaves, or until a further step uses it up, which is assumed to take a second. Only the time that a site spends unreacted is counted, so a rate can exceed that step's. A layer's group that leaves as a molecule counts as lost only once it's in the gas. An H atom that splits off an arriving molecule on a metal is assumed not to return. The rate includes the wait for a molecule, so it can't exceed the collisions, and methods that all reach that limit may still differ on the barrier. Tunnelling, other conformers and a weakly bound molecule's free gliding are left out, so the spread isn't the whole error. These are single steps on an ideal face, and not rates of growth.", "celsius": [150, 250, 350], "pressures_Pa": {"precursor": 10, "inhibitor": 100, "co-reactant": 100}}, "surfaces": {"Cu(111)": {"is": "bare Cu(111)", "work_function_eV": {"r²SCAN+rVV10": 4.93}}, "SiOCH": {"is": "methylated amorphous SiO₂ (a model of SiOCH), with 2.8 Si–CH₃ and 1.4 OH per nm²", "note": "This is one patch of 1.5 nm² of one glass, whose sites differ from each other and from other patches'. It has strained small rings, and hollows about 5 Å deep. Its methyls are all on top, where a real low-k film also has them inside, and often pores.", "slab's_band_edges_from_the_vacuum_eV": {"r²SCAN+rVV10": {"highest_filled": -7.73, "lowest_empty": -1.43}, "HSE06-D3(BJ)": {"highest_filled": -8.57, "lowest_empty": -1.24}}}}, "precursor_on_the_clean_surfaces": {"Cu(111)": {"cell": "0.88 nm², 64 atoms before the gas, 4×4 k-points and 540 eV", "whole_molecule": {"held_by": "9 bonds between its O and the face's Cu and 1 bond between its Ru and the face's Cu", "shortest_distances_Å": {"its O to the face's Cu": 1.97, "its Ru to the face's Cu": 2.66}, "its_most_stretched_bond": "Ru–O, by 14%", "bader_charge_of_the_bound_molecule_e": -1.94, "binding_energy_eV": {"r²SCAN+rVV10": -3.62, "rev-vdW-DF2": -2.58, "optB88-vdW": -2.7, "spread": "1.04 eV (29%)"}, "vibrations": "calculated", "desorption": {"log10_prefactor_per_second_at_250_C": 16.9, "log10_rate_constant_per_second": {"r²SCAN+rVV10": [-25.5, -17.4, -11.9], "rev-vdW-DF2": [-13.1, -7.3, -3.5], "optB88-vdW": [-14.5, -8.4, -4.4], "spread": [12.4, 10.1, 8.4]}}}, "fastest_reaction_by_r²SCAN+rVV10_at_250_C": {"equation": "RuO₄ → RuO₃* + O*", "doubts": ["Some of these results are doubtful; see the notes after them."], "sort": "scission of its Ru–O bond", "lengths_at_its_top_Å": {"Ru–O, parting": 2.71}, "bader_charge_of_the_gas's_atoms_at_its_end_e": -2.28, "barrier_eV": {"r²SCAN+rVV10": 0.81, "rev-vdW-DF2": 0.79, "optB88-vdW": 0.8, "spread": "0.02 eV (2%)"}, "top_eV": {"r²SCAN+rVV10": -2.81, "rev-vdW-DF2": -1.79, "optB88-vdW": -1.9, "spread": "1.02 eV (36%)"}, "reaction_energy_eV": {"r²SCAN+rVV10": -3.31, "rev-vdW-DF2": -2.19, "optB88-vdW": -2.28, "spread": "1.12 eV (34%)"}, "vibrations": "calculated", "log10_prefactor_per_second_at_250_C": 13.0, "notes_on_the_results": {"doubts": ["By r²SCAN+rVV10 at 250 °C its product mostly falls back, so its rate rests on the assumed further step, and would be higher if that is quicker, as when its parts move apart on the metal or one of them desorbs.", "One of its bonds parts where no saddle was located, so its saddle is that of another stage.", "Its reaction energy is that of a lower form of the product, to which no way was calculated."]}}, "log10_rate_of_the_fastest_reaction_per_site_per_second": {"r²SCAN+rVV10": [-3.0, -2.3, -1.9], "rev-vdW-DF2": [-3.9, -3.1, -2.5], "optB88-vdW": [-4.2, -3.3, -2.7], "spread": [1.2, 1.0, 0.8]}}, "SiOCH": {"cell": "1.45 nm², 109 atoms before the gas, 1×1 k-points and 540 eV", "doubts": ["Some of these results are doubtful; see the notes after them."], "whole_molecule": {"held_by": "1 hydrogen bond between its O and the face's H", "shortest_distances_Å": {"its O to the face's H": 2.04}, "bader_charge_of_the_bound_molecule_e": -0.03, "binding_energy_eV": {"r²SCAN+rVV10": -0.6, "rev-vdW-DF2": -0.48, "optB88-vdW": -0.69, "HSE06-D3(BJ)": -0.7, "ωB97M-V": -0.58, "spread": "0.22 eV (37%)"}, "vibrations": "calculated", "desorption": {"log10_prefactor_per_second_at_250_C": 15.4, "log10_rate_constant_per_second": {"r²SCAN+rVV10": [9.5, 10.7, 11.4], "rev-vdW-DF2": [11.0, 11.9, 12.5], "optB88-vdW": [8.5, 9.8, 10.7], "HSE06-D3(BJ)": [8.4, 9.8, 10.6], "ωB97M-V": [9.8, 10.9, 11.6], "spread": [2.6, 2.1, 1.9]}}}, "fastest_reaction_by_r²SCAN+rVV10_at_250_C": {"equation": "C–H* + RuO₄ → C–(RuO₄·H)*", "doubts": ["Some of these results are doubtful; see the notes after them."], "sort": "addition of the face's C–H to two of its oxo ligands", "lengths_at_its_top_Å": {"C–H, parting": 1.49, "H–O, forming": 1.12, "O–C, forming": 2.27}, "bader_charge_of_the_gas's_atoms_at_its_end_e": -1.21, "barrier_eV": {"r²SCAN+rVV10": 1.39, "rev-vdW-DF2": 1.3, "optB88-vdW": 1.37, "HSE06-D3(BJ)": 1.3, "ωB97M-V": 1.37, "spread": "0.09 eV (6%)"}, "top_eV": {"r²SCAN+rVV10": 0.78, "rev-vdW-DF2": 0.83, "optB88-vdW": 0.68, "HSE06-D3(BJ)": 0.6, "ωB97M-V": 0.79, "spread": "0.23 eV (29%)"}, "reaction_energy_eV": {"r²SCAN+rVV10": -1.36, "rev-vdW-DF2": -1.07, "optB88-vdW": -1.23, "HSE06-D3(BJ)": -2.16, "ωB97M-V": -2.54, "spread": "1.47 eV (108%)"}, "vibrations": "calculated", "log10_prefactor_per_second_at_250_C": 11.5, "notes_on_the_results": {"doubts": ["Its reaction energy is that of a lower form of the product, to which no way was calculated."]}}, "log10_rate_of_the_fastest_reaction_per_site_per_second": {"r²SCAN+rVV10": [-8.9, -7.2, -6.0], "rev-vdW-DF2": [-9.5, -7.7, -6.4], "optB88-vdW": [-7.7, -6.3, -5.2], "HSE06-D3(BJ)": [-6.7, -5.4, -4.5], "ωB97M-V": [-9.0, -7.3, -6.1], "spread": [2.8, 2.3, 1.9]}, "other_reactions": [{"equation": "O–H* + RuO₄ → O–RuO₃(OH)*", "r²SCAN+rVV10": {"top_eV": 0.74, "reaction_energy_eV": 0.54}, "notes_on_the_results": {"doubts": ["At 250 °C its product mostly falls back."]}}], "notes_on_the_results": {"doubts": ["The search for poses also met a reacted state at about -1.7 eV in r²SCAN+rVV10, below the bound molecule and every product on the surface that is given. No path to it is given, so the molecule may be held more firmly than these values and rates suggest."]}}}, "inhibitor_on_the_clean_surfaces": {"Cu(111)": {"cell": "0.88 nm², 64 atoms before the gas, 4×4 k-points and 510 eV", "whole_molecule": {"held_by": "no bond or hydrogen bond, going by distances", "shortest_distances_Å": {"its N to the face's Cu": 2.35}, "its_most_stretched_bond": "Si–N, by 3%", "bader_charge_of_the_bound_molecule_e": 0.01, "binding_energy_eV": {"r²SCAN+rVV10": -1.16, "rev-vdW-DF2": -0.77, "optB88-vdW": -0.94, "spread": "0.39 eV (34%)"}, "vibrations": "calculated", "desorption": {"log10_prefactor_per_second_at_250_C": 19.7, "log10_rate_constant_per_second": {"r²SCAN+rVV10": [6.9, 9.4, 11.0], "rev-vdW-DF2": [11.5, "at once", "at once"], "optB88-vdW": [9.5, 11.5, 12.8], "spread": [4.6, null, null]}}}, "fastest_reaction_by_r²SCAN+rVV10_at_250_C": {"equation": "SiMe₂(NMe₂)₂ → C₆H₁₇N₂Si* + H*, by C–H scission", "doubts": ["Some of these results are doubtful; see the notes after them."], "sort": "scission of one of its C–H bonds", "lengths_at_its_top_Å": {"C–H, parting": 1.96}, "bader_charge_of_the_gas's_atoms_at_its_end_e": -0.38, "barrier_eV": {"r²SCAN+rVV10": 1.09, "rev-vdW-DF2": 0.92, "optB88-vdW": 0.98, "spread": "0.17 eV (16%)"}, "top_eV": {"r²SCAN+rVV10": -0.06, "rev-vdW-DF2": 0.15, "optB88-vdW": 0.04, "spread": "0.21 eV"}, "reaction_energy_eV": {"r²SCAN+rVV10": -0.47, "rev-vdW-DF2": -0.07, "optB88-vdW": -0.18, "spread": "0.40 eV (85%)"}, "vibrations": "calculated", "log10_prefactor_per_second_at_250_C": 14.9, "notes_on_the_results": {"doubts": ["By r²SCAN+rVV10 at 250 °C its H could return within a second, so its rate holds only if that H is carried off.", "Its reaction energy is that of a lower form of the product, to which no way was calculated."]}}, "log10_rate_of_the_fastest_reaction_per_site_per_second": {"r²SCAN+rVV10": [1.8, 1.5, 1.3], "rev-vdW-DF2": [-0.7, -0.6, -0.5], "optB88-vdW": [0.6, 0.5, 0.4], "spread": [2.5, 2.1, 1.8]}, "other_reactions": [{"equation": "SiMe₂(NMe₂)₂ → SiMe₂(NMe₂)* + NMe₂*", "doubts": ["Some of these results are doubtful; see the notes after them."], "r²SCAN+rVV10": {"top_eV": 0.23, "reaction_energy_eV": -0.65}, "notes_on_the_results": {"doubts": ["At 250 °C its product mostly falls back.", "Another proposed path, which might be lower, came to nothing in DFT.", "On its path the molecule comes near its periodic image, so the values include that contact.", "Its reaction energy is that of a lower form of the product, to which no way was calculated."]}}]}, "SiOCH": {"cell": "1.45 nm², 109 atoms before the gas, 1×1 k-points and 540 eV", "whole_molecule": {"held_by": "1 hydrogen bond between its N and the face's H", "shortest_distances_Å": {"its N to the face's H": 1.6}, "bader_charge_of_the_bound_molecule_e": 0.1, "binding_energy_eV": {"r²SCAN+rVV10": -0.92, "rev-vdW-DF2": -0.86, "optB88-vdW": -1.1, "HSE06-D3(BJ)": -0.95, "ωB97M-V": -0.9, "spread": "0.24 eV (26%)"}, "vibrations": "calculated", "desorption": {"log10_prefactor_per_second_at_250_C": 18.3, "log10_rate_constant_per_second": {"r²SCAN+rVV10": [8.5, 10.4, 11.6], "rev-vdW-DF2": [9.1, 10.8, 12.0], "optB88-vdW": [6.3, 8.6, 10.1], "HSE06-D3(BJ)": [8.0, 10.0, 11.3], "ωB97M-V": [8.6, 10.5, 11.7], "spread": [2.8, 2.2, 1.9]}}}, "fastest_reaction_by_r²SCAN+rVV10_at_250_C": {"equation": "O–H* + SiMe₂(NMe₂)₂ → O–SiMe₂(NMe₂)* + HNMe₂", "sort": "exchange of its NMe₂ with the face's O–H", "lengths_at_its_top_Å": {"O–H, parting": 1.72, "H–N, forming": 1.04, "Si–O, forming": 2.26}, "barrier_eV": {"r²SCAN+rVV10": 0.56, "rev-vdW-DF2": 0.56, "optB88-vdW": 0.52, "HSE06-D3(BJ)": 0.6, "ωB97M-V": 0.48, "spread": "0.12 eV (21%)"}, "top_eV": {"r²SCAN+rVV10": -0.36, "rev-vdW-DF2": -0.31, "optB88-vdW": -0.58, "HSE06-D3(BJ)": -0.35, "ωB97M-V": -0.42, "spread": "0.27 eV (75%)"}, "reaction_energy_with_the_by_product_in_the_gas_eV": {"r²SCAN+rVV10": -1.1, "rev-vdW-DF2": -1.01, "optB88-vdW": -1.2, "HSE06-D3(BJ)": -1.18, "ωB97M-V": -1.14, "spread": "0.19 eV (17%)"}, "desorption_barrier_of_the_by_product_eV": {"r²SCAN+rVV10": 0.42, "rev-vdW-DF2": 0.39, "optB88-vdW": 0.57, "HSE06-D3(BJ)": 0.47, "ωB97M-V": 0.46, "spread": "0.18 eV (43%)"}, "vibrations": "calculated", "log10_prefactor_per_second_at_250_C": 11.1}, "log10_rate_of_the_fastest_reaction_per_site_per_second": {"r²SCAN+rVV10": [0.3, -0.2, -0.5], "rev-vdW-DF2": [-0.3, -0.6, -0.9], "optB88-vdW": [2.9, 2.0, 1.3], "HSE06-D3(BJ)": [0.3, -0.2, -0.5], "ωB97M-V": [1.1, 0.5, 0.1], "spread": [3.2, 2.6, 2.2]}}}, "inhibitor_layers": {"Cu(111)": {"form": "a layer of SiC₆H₁₇N₂ from SiMe₂(NMe₂)₂, held by C–Cu bonds (SiMe₂(NMe₂)₂ → SiC₆H₁₇N₂* + ½ H₂)", "molecules_in_the_cell": 3, "molecules_per_nm2": 2.0, "height_Å": 6.1, "bonds_to_the_face": {"C–Cu": {"for_each_molecule": 1.7, "mean_Å": 2.16}, "N–Cu": {"for_each_molecule": 0.7, "mean_Å": 2.19}}, "share_of_the_face_hidden_from_above": 0.95, "widest_opening_from_above_Å": 1.1, "widest_opening_with_one_missing_Å": 5.5, "energy_of_adding_the_first_eV": {"r²SCAN+rVV10": -0.42, "rev-vdW-DF2": 0.03, "optB88-vdW": -0.05, "spread": "0.45 eV (107%)"}, "notes_on_the_results": {"doubts": ["By r²SCAN+rVV10 this form wouldn't be taken up in 100 s at 100 Pa and then stay for a second, between 100 and 300 °C, so the layer may not form.", "At 200 °C, with the inhibitor at 100 Pa and what it gives off at 0.1 Pa, this layer's free energy is about 1.4 eV a cell above that of the clean face, by r²SCAN+rVV10 and a lone molecule's thermal terms. So it would fill only with more of the inhibitor, or less of that gas."]}}, "SiOCH": {"form": "a layer of SiC₄H₁₂N from SiMe₂(NMe₂)₂, held by Si–O bonds, in place of some of the face's H (SiMe₂(NMe₂)₂ + H* → SiC₄H₁₂N* + C₂H₇N)", "doubts": ["Some of these results are doubtful; see the notes after them."], "molecules_in_the_cell": 1, "molecules_per_nm2": 0.7, "height_Å": 3.2, "bonds_to_the_face": {"Si–O": {"for_each_molecule": 1.0, "mean_Å": 1.64}}, "share_of_the_face_hidden_from_above": 0.26, "widest_opening_from_above_Å": 9.1, "face's_protons_left_in_the_cell": {"O–H": 1}, "energy_of_adding_the_first_eV": {"r²SCAN+rVV10": -1.12, "rev-vdW-DF2": -1.04, "optB88-vdW": -1.25, "HSE06-D3(BJ)": -1.21, "ωB97M-V": -1.17, "spread": "0.21 eV (19%)"}, "loss_by_H₂": {"equation": "C₄H₁₂NSi* + H₂ → C₄H₁₃NSi + H*", "top_eV": {"r²SCAN+rVV10": 2.5, "rev-vdW-DF2": 2.39, "optB88-vdW": 2.48, "HSE06-D3(BJ)": 2.52, "ωB97M-V": 2.64, "spread": "0.25 eV (10%)"}, "reaction_energy_with_the_by_product_in_the_gas_eV": {"r²SCAN+rVV10": 1.63, "rev-vdW-DF2": 1.53, "optB88-vdW": 1.8, "HSE06-D3(BJ)": 1.63, "ωB97M-V": 1.66, "spread": "0.27 eV (17%)"}, "vibrations": "calculated", "log10_rate_per_molecule_per_second": {"r²SCAN+rVV10": [-27.3, -21.5, -17.5], "rev-vdW-DF2": [-25.9, -20.4, -16.6], "optB88-vdW": [-27.0, -21.2, -17.3], "HSE06-D3(BJ)": [-27.5, -21.6, -17.6], "ωB97M-V": [-28.9, -22.8, -18.6], "spread": [3.0, 2.4, 2.0]}}, "notes_on_the_results": {"doubts": ["The layer that we call full hides 26% of the face, not counting the face's own groups, and has an opening 9.1 Å wide. One more molecule can be added, and only our criterion on its energy stops the layer there."]}}}, "precursor_on_a_full_layer": {"Cu(111)": "It wasn't calculated, since this layer isn't shown to stay at any of these temperatures, by any of the methods.", "SiOCH": {"cell": "1.45 nm², with 126 atoms in the slab and its layer, 1×1 k-points and a cutoff of 540 eV", "not_searched": ["The clean face's reaction O–H* + RuO₄ → O–RuO₃(OH)* wasn't searched here."], "whole_molecule": {"held_by": "no bond or hydrogen bond, going by distances", "shortest_distances_Å": {"its O to the face's Si": 3.11}, "height_of_its_Ru_above_the_undisturbed_layer's_highest_heavy_atom_Å": -2.0, "bader_charge_of_the_bound_molecule_e": -0.19, "binding_energy_eV": {"r²SCAN+rVV10": -0.56, "rev-vdW-DF2": -0.4, "optB88-vdW": -0.61, "HSE06-D3(BJ)": -0.48, "spread": "0.21 eV (37%)"}, "vibrations": "estimated", "desorption": {"log10_prefactor_per_second_at_250_C": 15.4, "log10_rate_constant_per_second": {"r²SCAN+rVV10": [10.0, 11.1, 11.8], "rev-vdW-DF2": [11.9, 12.6, 13.0], "optB88-vdW": [9.4, 10.6, 11.4], "HSE06-D3(BJ)": [11.0, 11.8, 12.4], "spread": [2.5, 2.0, 1.6]}}}, "fastest_reaction_by_r²SCAN+rVV10_at_250_C": {"equation": "[C₄H₁₁NSi]H* + RuO₄ → [C₄H₁₁NSi]ORuO₂(OH)*, where the inhibitor's group is in square brackets", "doubts": ["Some of these results are doubtful; see the notes after them."], "sort": "an attack at a C–H bond of the inhibitor's, whose carbon is bonded to N", "lengths_at_its_top_Å": {"C–H, parting": 1.33, "H–O, forming": 1.27, "C–O, forming": 2.93}, "barrier_eV": {"r²SCAN+rVV10": 0.38, "rev-vdW-DF2": 0.27, "optB88-vdW": 0.33, "HSE06-D3(BJ)": 0.23, "spread": "0.15 eV (39%)"}, "top_eV": {"r²SCAN+rVV10": -0.18, "rev-vdW-DF2": -0.14, "optB88-vdW": -0.28, "HSE06-D3(BJ)": -0.25, "spread": "0.14 eV (78%)"}, "reaction_energy_eV": {"r²SCAN+rVV10": -1.5, "rev-vdW-DF2": -1.2, "optB88-vdW": -1.32, "HSE06-D3(BJ)": -2.29, "spread": "1.09 eV (73%)"}, "vibrations": "calculated and estimated", "log10_prefactor_per_second_at_250_C": 12.5, "notes_on_the_results": {"doubts": ["By r²SCAN+rVV10 at 250 °C its product mostly falls back, so its rate rests on the assumed further step, and would be higher if that is quicker."]}}, "log10_rate_of_the_fastest_reaction_per_site_per_second": {"r²SCAN+rVV10": [3.3, 0.4, -1.7], "rev-vdW-DF2": [0.0, -2.5, -4.1], "optB88-vdW": [1.5, -1.2, -3.1], "HSE06-D3(BJ)": [4.1, 3.8, 3.4], "spread": [4.1, 6.3, 7.5]}, "other_reactions": [{"equation": "C–H* + RuO₄ → C–(RuO₄·H)*", "r²SCAN+rVV10": {"top_eV": 0.84, "reaction_energy_eV": -0.88}}]}}, "precursor_on_a_layer_with_one_molecule_missing": {"Cu(111)": "It wasn't calculated, since this layer isn't shown to stay at any of these temperatures, by any of the methods.", "SiOCH": "The cell holds one molecule, so this is the clean surface."}, "comparison": {"about": "These are calculated steps on ideal slabs, and no forecast of whether or where a film grows, even where the methods agree. A rule that we built on such steps called 22 of 50 published cases of selective deposition rightly (44%), where always saying “no selectivity” gets 25. What follows comes from the same states as the rates above. The precursor's uptake is how often an empty site gains it for at least a second. Where the bound molecule stays that long, every collision is assumed to count, less any that a calculated saddle before that state turns back. Otherwise it's the collisions times the chance of its likeliest reaction that leaves its central atom there. It has a range where a product can fall back or carry that atom off, or where the whole molecule, if it ignored its neighbours, would fill most sites but leaves within a second, as the further step that uses that state up takes a second or no time. Where r²SCAN+rVV10 has a by-product leave within that second, its calculated exit is the further step, and gives no range. By our own criterion the inhibitor stays where a lone molecule takes the layer's form within 100 s at 100 Pa, and then can't return to the gas within a second. A form that loses an H to a metal, or an acidic one to a bare metallic nitride's N or a metal's adsorbed O (whose hop to the metal is assumed), stays instead unless it's over 0.2 eV uphill in free energy, with that H adsorbed or gone as H₂ at 0.1 Pa, and always where we lack the H's energy. The layer is then taken to be complete, unless heat removes one of its molecules, or takes one over the top of a scission on a metal (other than a β hydrogen's), within a second, which may only thin it, and the precursor then has no rate. Nor has it where a form that wouldn't last crosses such a top, or loses one of two fragments other than H, sooner than it returns to the gas. Otherwise, where no form stays the surface is taken to be clean, though a few molecules may still break there, and where only another form does, whose layer wasn't calculated, the precursor has no rate. A layer is full by our own cut-off on what a further molecule gains, and a missing molecule's site is as it was before the inhibitor came. Further bonds, cross-links and reactions of a molecule's leftover ligands are left out, and only a few sorts of loss were searched. A form that has given off a by-product is assumed not to return, though on a hydroxylated oxide it might, by taking a neighbouring OH's proton.", "the_inhibitor's_fate": {"Cu(111)": {"r²SCAN+rVV10": ["has no known fate (its layer's energies and a lone molecule's disagree)", "doesn't stay", "doesn't stay"], "rev-vdW-DF2": ["doesn't stay", "doesn't stay", "doesn't stay"], "optB88-vdW": ["doesn't stay", "doesn't stay", "doesn't stay"]}, "SiOCH": {"note": "These leave out its decomposition, which has no calculated rate.", "r²SCAN+rVV10": ["stays", "stays", "stays"], "rev-vdW-DF2": ["stays", "stays", "stays"], "optB88-vdW": ["stays", "stays", "stays"], "HSE06-D3(BJ)": ["stays", "stays", "stays"], "ωB97M-V": ["stays", "stays", "stays"]}}, "log10_of_the_precursor's_uptake_on_Cu(111)_over_that_on_SiOCH": {"without the inhibitor": {"r²SCAN+rVV10": [13.2, 11.5, 10.2], "rev-vdW-DF2": [13.8, 11.9, 10.6], "optB88-vdW": [12.0, 10.5, 9.5], "spread": [1.8, 1.4, 1.1]}}, "at_250_C": {"the inhibitor": "By r²SCAN+rVV10, on Cu(111) the inhibitor doesn't stay, and on SiOCH it stays. On SiOCH one more molecule would still lower the free energy, by about 0.5 eV, so a real layer may be denser, and may block better. On SiOCH the layer that we call full hides only 26% of the face, not counting any groups of the face's own. On SiOCH each of its molecules keeps a reactive group on its Si, whose further reactions are left out. On SiOCH no rate is given for the layer's loss by heat.", "without the inhibitor": "By r²SCAN+rVV10, on Cu(111) the precursor binds by 3.6 eV and stays, and is assumed to be taken up at every collision, which is an upper limit, as any barrier on its way in is left out. On SiOCH the precursor is taken up by reacting (C–H* + RuO₄ → C–(RuO₄·H)*), at about 10^-7 s⁻¹. On SiOCH a reaction whose path wasn't found could be faster. Its calculated uptake is at least tenfold faster on Cu(111) by all 3 methods."}}}